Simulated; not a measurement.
{"formula": "FeCoIrZn", "space_group": "F-43m", "property": "Mössbauer parameters", "of": {"nucleus": "193Ir"}, "method": {"name": "r²SCAN", "program": "dft", "known_error": "In our tests its isomer shifts missed 7 measured ones by 0.12 mm/s on average, of a range of 2.5, but none was in an alloy."}, "notes": ["The parameters are for atoms at rest. They are calculated with harder PAW data than usual. Velocities are for the γ ray of 73 keV.", "The hyperfine field rests on the calculated magnetic order, leaves out its orbital and dipolar parts, which can be as large, and isn't given as a value. It has hardly been tested at this nucleus, and may be several times off.", "The isomer shift is against Ir metal, from the density at the nucleus by a straight line that is fitted to the measured shifts of 7 sites. So few sites make the known error itself unsure, and five of them are complex ions, which we calculated in salts of our own choice.", "The values leave out spin–orbit coupling.", "The remaining notes are on the crystal's structure and ground state.", "r²SCAN puts the magnetic metals Cr, Fe and Co too low in energy beside many of their compounds, so one that has been made can seem unstable, most of all where that element is among its competing phases.", "r²SCAN can give a metal moments that are too large, or that the real one lacks, and can choose the wrong order."], "structure": {"cell": {"a": 5.865}, "sites": [["Fe", "4a", 0, 0, 0], ["Co", "4c", 0.25, 0.25, 0.25], ["Ir", "4d", 0.75, 0.75, 0.75], ["Zn", "4b", 0.5, 0.5, 0.5]], "relaxed_in": "r²SCAN", "starting_structure": "a calculated one from the Open Quantum Materials Database"}, "values": {"sites": {"Ir": {"isomer_shift_mm_per_s": 0.07, "quadrupole_splitting_mm_per_s": 0, "contact_hyperfine_field_T": null}}}, "ground_state": {"method": "r²SCAN", "program": "dft", "energy_above_hull_meV_per_atom": 54, "magnetic_order": "ferromagnetic"}, "notes_on_the_results": {"notes": ["At Ir the calculation gives a contact hyperfine field of −168.5 T, counted as positive along the crystal's net spin moment.", "By Löwdin's projections, Ir's d orbitals hold 8.38 electrons. These counts move charge from anions to cations, so they compare only between sites with like neighbours, and to about 0.03 electron."]}, "run_times": {"this_property": ["r²SCAN single point with electric field gradients (4 atoms, 27×27×27 k-mesh, spin-polarised, 800 eV cutoff): 94 s on 16 vCPUs (AMD EPYC).", "r²SCAN single point with electric field gradients (4 atoms, 20×20×20 k-mesh, spin-polarised, 800 eV cutoff): 2.6 min on 4 vCPUs (AMD EPYC).", "r²SCAN single point (4 atoms, 16×16×16 k-mesh, spin-polarised): 56 s on 4 vCPUs (AMD EPYC).", "Together these used 39 vCPU-minutes."]}}